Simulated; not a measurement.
{"series": "Ions by the loss of X from Al(CO)X3, in the gas", "what_changes": "the ligand X", "about": "These values are gathered from the members' own records, and the series may have further members that aren't given here. A pair of members is compared in the methods that have both. The methods disagree on it if two put it in opposite orders, each by more than any stated margin, and it's otherwise too close to tell if one is within that margin. Signs are counted likewise. A percentage is null where the mean size is within the margin. Agreement between methods doesn't show that they're right.", "quantities": [{"quantity": "the threshold at 0 K of dissociative attachment, with the electron on what is lost, in eV", "methods_and_checks": ["A threshold is the least energy that an electron has to bring for the parts at rest, with no barrier or resonance calculated, and a negative one means that the step gives out energy. Single points in PySCF, in a triple-zeta basis with diffuse functions (quadruple zeta for CCSD(T)), on ωB97X-D3(BJ) structures, with a shared spin–orbit shift and, unless the value is vertical, zero-point energy. A member may never have been made. Each ion has the lowest form that any start reached. Other isomers weren't searched for, and may lie lower. Thresholds of attachment aren't checked against measurements."], "members": [{"member": "e⁻ + AlH3(CO) → AlH2(CO) + H⁻ (X = H)", "ωB97M-V": 2.47, "PBE0-D3(BJ)": 2.34, "r²SCAN-D4": 2.21, "B2GP-PLYP-D3(BJ)": 2.64, "CCSD(T)": 2.58}, {"member": "e⁻ + AlMe3(CO) → AlMe2(CO) + CH3⁻ (X = Me)", "ωB97M-V": 3.05, "PBE0-D3(BJ)": 2.86, "r²SCAN-D4": 2.74, "B2GP-PLYP-D3(BJ)": 3.04, "CCSD(T)": 3.1}, {"member": "e⁻ + AlF3(CO) → AlF2(CO) + F⁻ (X = F)", "ωB97M-V": 3.56, "PBE0-D3(BJ)": 3.26, "r²SCAN-D4": 3.26, "B2GP-PLYP-D3(BJ)": 3.52, "CCSD(T)": 3.7}, {"member": "e⁻ + AlCl3(CO) → AlCl2(CO) + Cl⁻ (X = Cl)", "ωB97M-V": 1.52, "PBE0-D3(BJ)": 1.31, "r²SCAN-D4": 1.24, "B2GP-PLYP-D3(BJ)": 1.53, "CCSD(T)": 1.64}, {"member": "e⁻ + AlBr3(CO) → AlBr2(CO) + Br⁻ (X = Br)", "ωB97M-V": 1.04, "PBE0-D3(BJ)": 0.85, "r²SCAN-D4": 0.76, "B2GP-PLYP-D3(BJ)": 1.07, "CCSD(T)": 1.12}], "agreement": {"margin": 0.05, "all methods": {"on_each_member's_sign": {"agree": 5, "disagree": 0}, "on_each_pair's_order": {"agree": 10, "disagree": 0}}, "PBE0-D3(BJ) against ωB97M-V": {"on_each_member's_sign": {"agree": 5, "disagree": 0}, "on_each_pair's_order": {"agree": 10, "disagree": 0}, "mean_difference": -0.204, "mean_absolute_difference_as_percent_of_the_mean_size": 8.8, "mean_absolute_difference_in_changes_between_members_as_percent_of_their_mean_size": 5.5}, "r²SCAN-D4 against ωB97M-V": {"on_each_member's_sign": {"agree": 5, "disagree": 0}, "on_each_pair's_order": {"agree": 10, "disagree": 0}, "mean_difference": -0.286, "mean_absolute_difference_as_percent_of_the_mean_size": 12.3, "mean_absolute_difference_in_changes_between_members_as_percent_of_their_mean_size": 1.8}, "B2GP-PLYP-D3(BJ) against ωB97M-V": {"on_each_member's_sign": {"agree": 5, "disagree": 0}, "on_each_pair's_order": {"agree": 10, "disagree": 0}, "mean_difference": 0.032, "mean_absolute_difference_as_percent_of_the_mean_size": 2.2, "mean_absolute_difference_in_changes_between_members_as_percent_of_their_mean_size": 7.0}, "CCSD(T) against ωB97M-V": {"on_each_member's_sign": {"agree": 5, "disagree": 0}, "on_each_pair's_order": {"agree": 10, "disagree": 0}, "mean_difference": 0.1, "mean_absolute_difference_as_percent_of_the_mean_size": 4.3, "mean_absolute_difference_in_changes_between_members_as_percent_of_their_mean_size": 3.3}}}, {"quantity": "the threshold at 0 K of dissociative ionisation, in eV", "methods_and_checks": ["A threshold is the least energy that an electron has to bring for the parts at rest, with no barrier or resonance calculated, and a negative one means that the step gives out energy. Single points in PySCF, in a triple-zeta basis with diffuse functions (quadruple zeta for CCSD(T)), on ωB97X-D3(BJ) structures, with a shared spin–orbit shift and, unless the value is vertical, zero-point energy. A member may never have been made. Each ion has the lowest form that any start reached. Other isomers weren't searched for, and may lie lower. The check that follows covers only the members that are marked as within it. On 16 measured thresholds of dissociative ionisation (of halomethanes, three hydrides and three carbonyls), ωB97M-V is off by a mean of 0.25 eV (2.1%), which passes the limit of 3% that was set beforehand, as do its trends."], "members": [{"member": "e⁻ + AlH3(CO) → AlH2(CO)⁺ + H + 2 e⁻ (X = H)", "ωB97M-V": 10.08, "PBE0-D3(BJ)": 10.07, "r²SCAN-D4": 10.18, "B2GP-PLYP-D3(BJ)": 9.98, "CCSD(T)": 10.1}, {"member": "e⁻ + AlMe3(CO) → AlMe2(CO)⁺ + CH3 + 2 e⁻ (X = Me)", "ωB97M-V": 9.24, "PBE0-D3(BJ)": 9.19, "r²SCAN-D4": 9.12, "B2GP-PLYP-D3(BJ)": 9.14, "CCSD(T)": 9.28}, {"member": "e⁻ + AlF3(CO) → AlF2(CO)⁺ + F + 2 e⁻ (X = F)", "ωB97M-V": 14.22, "PBE0-D3(BJ)": 14.1, "r²SCAN-D4": 14.23, "B2GP-PLYP-D3(BJ)": 14.2, "CCSD(T)": 14.28}, {"member": "e⁻ + AlCl3(CO) → AlCl2(CO)⁺ + Cl + 2 e⁻ (X = Cl)", "ωB97M-V": 12.09, "PBE0-D3(BJ)": 12.08, "r²SCAN-D4": 12.13, "B2GP-PLYP-D3(BJ)": 12.02, "CCSD(T)": 12.09}, {"member": "e⁻ + AlBr3(CO) → AlBr2(CO)⁺ + Br + 2 e⁻ (X = Br)", "ωB97M-V": 11.13, "PBE0-D3(BJ)": 11.21, "r²SCAN-D4": 11.26, "B2GP-PLYP-D3(BJ)": 11.15, "CCSD(T)": 11.17}], "agreement": {"margin": 0.05, "all methods": {"on_each_member's_sign": {"agree": 5, "disagree": 0}, "on_each_pair's_order": {"agree": 10, "disagree": 0}}, "PBE0-D3(BJ) against ωB97M-V": {"on_each_member's_sign": {"agree": 5, "disagree": 0}, "on_each_pair's_order": {"agree": 10, "disagree": 0}, "mean_difference": -0.022, "mean_absolute_difference_as_percent_of_the_mean_size": 0.5, "mean_absolute_difference_in_changes_between_members_as_percent_of_their_mean_size": 3.7}, "r²SCAN-D4 against ωB97M-V": {"on_each_member's_sign": {"agree": 5, "disagree": 0}, "on_each_pair's_order": {"agree": 10, "disagree": 0}, "mean_difference": 0.032, "mean_absolute_difference_as_percent_of_the_mean_size": 0.7, "mean_absolute_difference_in_changes_between_members_as_percent_of_their_mean_size": 4.9}, "B2GP-PLYP-D3(BJ) against ωB97M-V": {"on_each_member's_sign": {"agree": 5, "disagree": 0}, "on_each_pair's_order": {"agree": 10, "disagree": 0}, "mean_difference": -0.054, "mean_absolute_difference_as_percent_of_the_mean_size": 0.5, "mean_absolute_difference_in_changes_between_members_as_percent_of_their_mean_size": 2.7}, "CCSD(T) against ωB97M-V": {"on_each_member's_sign": {"agree": 5, "disagree": 0}, "on_each_pair's_order": {"agree": 10, "disagree": 0}, "mean_difference": 0.032, "mean_absolute_difference_as_percent_of_the_mean_size": 0.3, "mean_absolute_difference_in_changes_between_members_as_percent_of_their_mean_size": 1.2}}}, {"quantity": "the threshold at 0 K of dissociative attachment, with the electron on what remains, in eV", "methods_and_checks": ["A threshold is the least energy that an electron has to bring for the parts at rest, with no barrier or resonance calculated, and a negative one means that the step gives out energy. Single points in PySCF, in a triple-zeta basis with diffuse functions (quadruple zeta for CCSD(T)), on ωB97X-D3(BJ) structures, with a shared spin–orbit shift and, unless the value is vertical, zero-point energy. A member may never have been made. Each ion has the lowest form that any start reached. Other isomers weren't searched for, and may lie lower. Thresholds of attachment aren't checked against measurements."], "members": [{"member": "e⁻ + AlH3(CO) → AlH2(CO)⁻ + H (X = H)", "note": "In the reference determinant of CCSD(T), AlH2(CO)⁻ is a mixture of spins (⟨S²⟩ is 0.33, against 0.00 for a pure singlet), which makes CCSD(T) less sure.", "ωB97M-V": 2.31, "PBE0-D3(BJ)": 1.91, "r²SCAN-D4": 1.84, "B2GP-PLYP-D3(BJ)": 2.2, "CCSD(T)": 2.23}, {"member": "e⁻ + AlMe3(CO) → AlMe2(CO)⁻ + CH3 (X = Me)", "note": "In ωB97M-V, AlMe2(CO)⁻ is a mixture of spins (⟨S²⟩ is 0.23, against 0.00 for a pure singlet), and no energy is corrected for that.", "ωB97M-V": 2.62, "PBE0-D3(BJ)": 2.2, "r²SCAN-D4": 1.97, "B2GP-PLYP-D3(BJ)": 2.56, "CCSD(T)": 2.49}, {"member": "e⁻ + AlF3(CO) → AlF2(CO)⁻ (as loosely held pieces) + F (X = F)", "note": "AlF2(CO)⁻ has 1 stretched or broken Al–C bond (3.76 Å). Without the long bond, its pieces are AlF2 (Hirshfeld charge -0.94) and CO (Hirshfeld charge -0.06). So this value isn't comparable with an intact ion's.", "ωB97M-V": 5.01, "PBE0-D3(BJ)": 4.98, "r²SCAN-D4": 5.23, "B2GP-PLYP-D3(BJ)": 5.2, "CCSD(T)": 5.16}, {"member": "e⁻ + AlCl3(CO) → AlCl2(CO)⁻ (as loosely held pieces) + Cl (X = Cl)", "note": "AlCl2(CO)⁻ has 1 stretched or broken Al–C bond (4.42 Å). Without the long bond, its pieces are AlCl2 (Hirshfeld charge -0.93) and CO (Hirshfeld charge -0.07). So this value isn't comparable with an intact ion's.", "ωB97M-V": 2.94, "PBE0-D3(BJ)": 3.03, "r²SCAN-D4": 3.24, "B2GP-PLYP-D3(BJ)": 3.05, "CCSD(T)": 2.99}, {"member": "e⁻ + AlBr3(CO) → AlBr2(CO)⁻ (as loosely held pieces) + Br (X = Br)", "note": "AlBr2(CO)⁻ has 1 stretched or broken Al–C bond (3.96 Å). Without the long bond, its pieces are AlBr2 (Hirshfeld charge -0.94) and CO (Hirshfeld charge -0.06). So this value isn't comparable with an intact ion's.", "ωB97M-V": 1.92, "PBE0-D3(BJ)": 2.14, "r²SCAN-D4": 2.35, "B2GP-PLYP-D3(BJ)": 2.13, "CCSD(T)": 2.05}], "agreement": {"margin": 0.05, "all methods": {"on_each_member's_sign": {"agree": 5, "disagree": 0}, "on_each_pair's_order": {"agree": 8, "disagree": 2}}, "PBE0-D3(BJ) against ωB97M-V": {"on_each_member's_sign": {"agree": 5, "disagree": 0}, "on_each_pair's_order": {"agree": 9, "disagree": 1}, "mean_difference": -0.108, "mean_absolute_difference_as_percent_of_the_mean_size": 7.8, "mean_absolute_difference_in_changes_between_members_as_percent_of_their_mean_size": 26.0}, "r²SCAN-D4 against ωB97M-V": {"on_each_member's_sign": {"agree": 5, "disagree": 0}, "on_each_pair's_order": {"agree": 8, "disagree": 2}, "mean_difference": -0.034, "mean_absolute_difference_as_percent_of_the_mean_size": 14.0, "mean_absolute_difference_in_changes_between_members_as_percent_of_their_mean_size": 43.0}, "B2GP-PLYP-D3(BJ) against ωB97M-V": {"on_each_member's_sign": {"agree": 5, "disagree": 0}, "on_each_pair's_order": {"agree": 10, "disagree": 0}, "mean_difference": 0.068, "mean_absolute_difference_as_percent_of_the_mean_size": 4.6, "mean_absolute_difference_in_changes_between_members_as_percent_of_their_mean_size": 13.1}, "CCSD(T) against ωB97M-V": {"on_each_member's_sign": {"agree": 5, "disagree": 0}, "on_each_pair's_order": {"agree": 10, "disagree": 0}, "mean_difference": 0.024, "mean_absolute_difference_as_percent_of_the_mean_size": 3.6, "mean_absolute_difference_in_changes_between_members_as_percent_of_their_mean_size": 11.3}}}]}